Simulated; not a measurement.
{"formula": "BiTeI", "space_group": "P3m1", "property": "relaxed structure and ground state", "method": {"name": "LAK", "program": "VASP 6.6.1", "in_general": "The crystal is relaxed with density functional theory in VASP, a plane-wave PAW code, using LAK, a meta-GGA functional, with spin. DFT starts from a learned potential's guess (PET-MAD or PET-OMat) where that lies near the starting structure, and from the starting structure too where the guess goes far. A few collinear magnetic orders are tried wherever a moment survives, and the relaxation keeps the starting symmetry unless such an order lowers it. All this is at 0 K, for perfectly ordered crystals, without zero-point energy, spin–orbit coupling, a Hubbard U or long-range dispersion forces. VASP gives the energies, forces and stresses, and our own optimiser moves the atoms and the cell, with the stress corrected for the finite cutoff.", "caveats": ["Spin–orbit coupling, which is left out, may narrow or close this gap. In our tests on 266 insulators with bismuth, pooled over methods from PBE and r²SCAN to hybrids and G₀W₀, it took 0.45 eV off the gap in the median, and up to 1.7.", "It is sometimes given in P3, a subgroup of this structure's P3m1."]}, "values": {"volume_Å3_per_atom": 42.26, "density_g_per_cm3": 6.07, "formation_energy_eV_per_atom": -0.353, "band_gap_eV": 1.5, "least_direct_gap_eV": 1.54, "magnetic_order": "none"}, "structure": {"cell": {"a": 4.507, "c": 7.207}, "sites": [["Bi", "1a", 0, 0, 0], ["Te", "1b", "1/3", "2/3", 0.2342], ["I", "1c", "2/3", "1/3", 0.7004]], "relaxed_in": "LAK", "starting_structure": "a calculated one from the Materials Project", "before_relaxation": {"space_group": "P3m1", "cell": {"a": 4.396, "c": 7.223}, "sites": [["Bi", "1a", 0, 0, 0], ["Te", "1b", "1/3", "2/3", 0.2345], ["I", "1c", "2/3", "1/3", 0.7102]]}}, "notes_on_the_results": {"notes": ["Relaxed BiTeI: space group P3m1, 3 atoms in the primitive cell, 42.26 Å³ per atom, 6.07 g/cm³", "Neighbours: Bi has 3 Te at 3.10 Å and 3 I at 3.38 Å [BiTe₃I₃ octahedron, angles 84 to 93°]. Te has 3 Bi at 3.10 Å. I has 3 Bi at 3.38 Å.", "The strongest bonds, judged by their lengths, form layers, and the shortest contact between those is Te–I at 4.25 Å.", "Formation energy: −0.353 eV per atom, from rhombohedral Bi (space group R-3m), trigonal Te (space group P3_121) and solid I₂ (space group Cmce).", "Magnetism: no moments survive from a start with parallel spins.", "Band gap (LAK): 1.50 eV, indirect, from a point near k = (0.06, 0.02, 0.48) to A. At their nearest, the two edges' k-points lie 0.11 Å⁻¹ apart. The least direct gap is 1.54 eV, at A. Spin–orbit coupling, which is left out, may narrow or close this gap. In our tests on 266 insulators with bismuth, pooled over methods from PBE and r²SCAN to hybrids and G₀W₀, it took 0.45 eV off the gap in the median, and up to 1.7. Here k is in the reciprocal axes of the conventional cell."]}, "run_times": {"this_calculation": ["VASP, LAK single point (3 atoms, 75 k-points, spin-polarised, light settings): 28 s on 4 vCPUs (AMD EPYC).", "The learned potential PET-OMat, finite-difference Hessian to precondition DFT's relaxation, 2 runs (3 atoms): 8 to 10 s each on 4 vCPUs (AMD EPYC).", "VASP, LAK relaxation, 2 runs (3 atoms): 88 s (75 k-points, 5 steps) and 98 s (240 k-points, 3 steps) on 4 vCPUs (AMD EPYC).", "VASP, LAK single point with band energies (3 atoms, 100 k-points, bands at 134 k-points): 3.0 min on 4 vCPUs (AMD EPYC).", "Together these used 27 vCPU-minutes."]}}